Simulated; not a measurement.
{"formula": "Ni2IrPd", "space_group": "R-3m", "property": "magnetic ground state among collinear orders", "method": {"name": "r²SCAN", "program": "dft", "known_error": "On metals of V to Ni other than oxides and halides in our tests, it told rightly whether a magnet has a net moment or is an antiferromagnet in 82 of 96, made strong magnets' net moments 14% too large on average, and gave moments to 13 of 22 that have no magnetic order. Its competing phases and elements may have used any of our builds. Put on one zero, their energies agreed within 0.13 meV per atom in nine of ten, but about one magnetic run in fifty ended in another state."}, "notes": ["The moments are spins alone, and a site's is that within a sphere whose radius is about 0.4 of its atom's shortest bond.", "The values with spin–orbit coupling rest on a further run, with no atom moved and the spins started along c. All the others leave it out.", "Plain r²SCAN's moments in the antiferromagnetic metals that we tested were about right where the measured ones are large, but 1 to 2 μB too high where those are about 2 μB or less. Plain r²SCAN also gives moments, small or large, to many metals that have no magnetic order."], "caution": "Some of these results are doubtful; see the notes after them.", "structure": {"cell": {"a": 2.67, "c": 25.027}, "sites": [["Ni", "6c", 0, 0, 0.2512], ["Ir", "3a", 0, 0, 0], ["Pd", "3b", 0, 0, 0.5]], "relaxed_in": "r²SCAN", "starting_structure": "a calculated one from the Alexandria database"}, "values": {"magnetic_order": "antiferromagnetic", "kind_of_order_is_decided_in_this_method": true, "net_moment_μB_per_formula_unit": 0.0, "site_moments_μB": {"Ni": [0.86, -0.86], "Pd": [0.23, -0.23]}, "with_spin_orbit": {"sizes_of_spin_moments_μB": {"Ni": 0.85, "Pd": 0.2}}, "without_it_on_the_same_k_points": {"sizes_of_spin_moments_μB": {"Ni": 0.86, "Pd": 0.2}}, "list_of_orders": [{"order": "the ground state's order (spins opposed in none of the Ni–Ni pairs at 2.66 Å, all at 4.42 Å and none at 4.52 Å)", "energy_meV_per_magnetic_atom": -9.0}, {"order": "parallel spins (0.5 μB on Ir)", "energy_meV_per_magnetic_atom": 0}, {"order": "spins opposed in none of the Ni–Ni pairs at 2.66 Å, none at 4.42 Å and all at 4.52 Å (0.5 μB on Ir)", "energy_meV_per_magnetic_atom": 22}, {"order": "spins opposed in none of the Ni–Ni pairs at 2.66 Å, all at 4.42 Å and all at 4.52 Å", "energy_meV_per_magnetic_atom": 31}]}, "ground_state": {"method": "r²SCAN", "program": "dft", "energy_above_hull_meV_per_atom": 56}, "notes_on_the_results": {"notes": ["By their coarse meshes of k-points, the list's energies can be several meV off.", "Spins are parallel out to 2.67 Å, and opposed in all of the Ni–Ni pairs at 4.39 Å and in none at 4.50 Å. The spins form (001) layers 4.2 Å apart, two up and two down.", "This is the lowest state found from 13 collinear starts. The list's distances and energies, per Ni, are from rougher runs with fewer k-points, on the structure relaxed from parallel spins. With the two compared states relaxed and with the full k-points, this state lies 8.8 meV per Ni below parallel spins. The list leaves out further states, from +33 up."]}}